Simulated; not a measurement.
{"step": "SiCl2I2* → SiCl2I* + I*", "face": "Mo₅Si₃(110)", "about": "Part of a network of reactions for the thermal atomic layer deposition of Mo5Si3 on itself. The slab was cut from the crystal at rev-vdW-DF2's lattice (a = 9.661, c = 4.905 Å), and is 6.8 Å thick, with its lowest 39% of atoms held and Si outermost. In rev-vdW-DF2 it had the lowest surface energy of 18 endings of 3 low-index faces that aren't polar, each in its smallest cell, at chemical potentials midway between those of the film's equilibria with its two neighbouring solids. In rev-vdW-DF2's tests of this slab with Cl, CO and an adatom, a finer k-mesh than the energies' moved an energy of adsorption by up to 0.01 eV (0.7%), a wider cell (where the site was the same) by 0.010 eV (0.5%), and more held layers by 0.11 eV (5.8%), where the percentages are of those energies' mean size.", "method": "Plane-wave PAW DFT in our DFT code. rev-vdW-DF2 made the structures and vibrations, from starts that learned potentials proposed, and r²SCAN+rVV10, optB88-vdW and RPBE are single points on those structures. optB88-vdW is close kin to rev-vdW-DF2, so their agreement shows little, and RPBE has no dispersion, so it binds large fragments too weakly. A star marks what is adsorbed. Each fragment is alone in its cell on a clean face, where a film that grows is crowded and rough. Energies are electronic, with no zero-point energy unless they say so. The slab is Mo30Si24, with its lowest 21 atoms held, in a cell of 1.01 nm² by 25 Å, with a dipole correction. Its k-mesh is 2×2 shifted for structures and 3×3 for energies, which are extrapolated from a Gaussian smearing of 0.2 eV. Each energy had a search for lower electronic states. rev-vdW-DF2's also tested for a magnet, and the other methods have spin only where it found one. Wavenumbers are with the slab held still, so by the reduced mass the stretch of a bond to one of its atoms is too low, by up to about half where that atom is much the lighter. Reactants and products are each at their lowest found, and apart, from runs that aren't among those timed here. For a metal complex that any cycle doses, a whole silane, H2, O2, O3 and N2O, that is only among the forms in which it lands from the gas. Free molecules and solids were relaxed in rev-vdW-DF2 too, in cells and meshes of their own, and each method has one cutoff for them and the slab. Atoms count as bonded within 1.22 times the sum of their covalent radii plus 0.1 Å, and hollows of different stacking aren't told apart.", "search": "The learned potential PET-MAD began 18 scans and 40 guesses with the bonds half made, and refined the lowest, which it also tried at 24 other places. Another learned potential climbed from 32 copies of the lowest tops. DFT tried 3 of the lowest paths, and a lower one may exist. Moves between sites and conformers are taken to be faster than the step. One calculator jumped between all these structures, which is the likely cause of any warning on its trajectory's energy.", "known_errors": ["Against 15 barriers of small molecules on Ru, Rh, Ir and NiAl, derived from measurements (three are those of functionals that match molecular beams, one of them RPBE), the mean absolute error was 0.41 eV (46% of the mean size) in rev-vdW-DF2, 0.50 (55%) in r²SCAN+rVV10, 0.35 (39%) in optB88-vdW and 0.16 (18%) in RPBE. On average rev-vdW-DF2 put the 7 from the gas 0.56 eV (77%) too low, the 5 splittings on the surface 0.29 eV (31%) too low and the 3 recombinations 0.28 eV (22%) too high. In rev-vdW-DF2, 29 differences between them of over 0.2 eV (0.87 on average) were 58% off, and 86% had the right sign. So rev-vdW-DF2 missed our pass mark (0.2 eV and 25%, with differences under 50% off and 85% right in sign). RPBE met it. Trends between faces are barely tested. No measured case had a halogen, a precursor or a large ligand, or was on Mo or a silicide.", "A random 162 steps were searched again on PET-MAD alone, about three times as hard and from another seed. In rev-vdW-DF2 its top was over 0.1 eV lower (about 14% of a typical barrier) in 24, and that much higher in 11. Only 10 of the lower ones were converged saddles that lead to the products, and those were at most 0.5 eV lower.", "As a test of the program alone, VASP made r²SCAN+rVV10 single points on the same structures for 1099 steps of smaller fragments without spin. Its barriers differed from our DFT code's by a mean 0.004 eV (0.6% of their mean size), and by at most 0.03."], "outcome": "The top is a saddle that was converged on DFT's forces, with a negative curvature along its mode. DFT relaxations from its two sides gave the structures before and after it. Those could stop at 0.05 eV/Å, so either may be a shelf and no true minimum. It's the highest point of a path of several stages, not all of which DFT followed. The reactants are still whole on both sides of this saddle, so it only changes how they're bound. A further search went on from there towards the products, and its top lies 1.26 eV lower in rev-vdW-DF2.", "top_above_the_reactants_eV": {"rev-vdW-DF2": 0.14, "r²SCAN+rVV10": 0.23, "optB88-vdW": 0.12, "RPBE": 0.19, "range": "0.11 eV, 65% of their mean size (0.11 eV without RPBE)"}, "top_above_the_free_molecule_eV": {"rev-vdW-DF2": -0.64, "r²SCAN+rVV10": -0.52, "optB88-vdW": -0.71, "RPBE": 0.58, "range": "1.29 eV, 211% of their mean size (0.19 eV without RPBE)", "signs": "differ, but only by RPBE's"}, "reaction_energy_eV": {"rev-vdW-DF2": -1.92, "r²SCAN+rVV10": -1.77, "optB88-vdW": -1.84, "RPBE": -1.08, "range": "0.84 eV, 51% of their mean size (0.15 eV without RPBE)", "signs": "agree"}, "rates": {"about": "By transition-state theory, at kT/h over the highest in free energy of the top and the two sides, with no tunnelling, diffusion or count of equivalent paths. Where two fragments meet, a constant is per site, and is to be multiplied by both coverages. The adsorbate's atoms vibrate harmonically on a rigid slab, with imaginary modes and those under 50 cm⁻¹ raised to that, which understates the entropy of what is loosely bound.", "°C": [200, 300, 400], "forward": {"rev-vdW-DF2_zero_point_change_to_the_top_eV": -0.01, "rev-vdW-DF2_prefactor_over_the_top_at_300_°C_per_s": "2.9e+12", "log10_rate_constant_per_s": {"rev-vdW-DF2": [11.1, 11.4, 11.5], "r²SCAN+rVV10": [10.1, 10.5, 10.8], "optB88-vdW": [11.3, 11.5, 11.7], "RPBE": [10.5, 10.9, 11.1], "range": [1.2, 1.0, 0.9], "range_without_RPBE": [1.2, 1.0, 0.9]}}, "backward": {"rev-vdW-DF2_zero_point_change_to_the_top_eV": 0.0, "rev-vdW-DF2_prefactor_over_the_top_at_300_°C_per_s": "1.6e+13", "log10_rate_constant_per_s": {"rev-vdW-DF2": [-8.8, -4.9, -2.3], "r²SCAN+rVV10": [-8.2, -4.5, -1.9], "optB88-vdW": [-7.7, -4.1, -1.5], "RPBE": [-0.5, 1.9, 3.6], "range": [8.3, 6.8, 5.9], "range_without_RPBE": [1.1, 0.8, 0.8]}}, "from_the_gas": {"about": "Of an ideal gas that is trapped at every collision, and then either leaves or takes this step, on 15 sites a nm².", "collisions_per_site_and_s_at_10_Pa": [4300.0, 3900.0, 3600.0], "log10_chance_per_collision": {"rev-vdW-DF2": [0.0, -0.1, -0.3], "r²SCAN+rVV10": [-0.1, -0.5, -0.9], "optB88-vdW": [0.0, 0.0, -0.1], "RPBE": [-11.3, -10.0, -9.1], "range": [11.3, 10.0, 9.0], "range_without_RPBE": [0.1, 0.5, 0.8]}}}, "in_rev-vdW-DF2": {"apart": {"SiCl2I2*": "I to 2 Mo", "SiCl2I*": "Cl to 2 Mo; Si to 1 Si; I to 2 Mo", "I*": "I to 2 Mo"}, "along_the_path": {"before": {"eV_against_the_top_on_the_structures_mesh": -0.09, "parting_Si2–I5_Å": 2.66, "bonded": "I to 2 Mo"}, "top": {"eV_against_the_top_on_the_structures_mesh": 0.0, "parting_Si2–I5_Å": 2.89, "bonded": "I to 2 Mo"}, "after": {"eV_against_the_top_on_the_structures_mesh": -1.57, "parting_Si2–I5_Å": 2.82, "bonded": "Si to 1 Si; Cl to 2 Mo; I to 2 Mo"}}, "at_the_top": {"bonds_to_the_slab_Å": {"I5–Mo(s)": [2.77, 2.77]}, "own_bonds_Å": {"Cl1–Si2": 2.08, "Si2–Cl3": 2.09, "Si2–I4": 2.5, "Si2–I5": 2.89}, "bader_charge_e": -0.29, "bader_charges_e": {"Cl1": -0.72, "Si2": 1.73, "Cl3": -0.72, "I4": -0.37, "I5": -0.21}, "work_function_eV": {"clean": 4.92, "with_it": 4.95}, "d_band_centre_of_the_bonded_atoms_when_clean_eV": -0.32, "largest_move_of_a_slab_atom_Å": 0.13, "wavenumbers_cm-1": "43i 14 19 25 48 49 65 89 102 120 131 195 307 457 504", "structure_Å": "Cl1 0.00 0.00 4.67; Si2 -0.15 -1.18 2.96; Cl3 1.79 -1.87 2.60; I4 -1.61 -3.13 3.49; I5 -1.90 0.61 1.50; Mo(s) -0.79 1.45 -0.90; Mo(s) -2.66 -0.57 -0.89"}}, "notes": ["SiCl2I2* is taken as it lands from the gas, with no full bond from its Si to the slab. A form with one may be much lower, and may be the one in which it lands on another face.", "In RPBE the reactant lies above the free molecule at this structure, so that method's rates here mean little."], "run_times": ["a search for a fragment's poses with the learned potential PET-MAD (59 atoms): 1,050 s on 16 vCPUs (Intel Xeon).", "a search for a step's saddles with the learned potential PET-MAD, 2 runs (59 atoms): 549 to 1,845 s each on 16 vCPUs (Intel Xeon).", "rev-vdW-DF2 search for a saddle and its ends in our DFT code, with the learned potential PET-MAD choosing the steps, 3 runs (59 atoms): 329 to 1,110 s each on 16 vCPUs (AMD EPYC, Intel Xeon).", "rev-vdW-DF2 relaxation of a slab in our DFT code (54 atoms): 20 s on 16 vCPUs (AMD EPYC).", "rev-vdW-DF2 single point on a slab in our DFT code, with a search for lower electronic states, 3 runs (54 to 59 atoms): 17 to 153 s each on 16 vCPUs (AMD EPYC, Intel Xeon).", "r²SCAN+rVV10 single point on a slab in our DFT code, with a search for lower electronic states, 2 runs (54 to 59 atoms): 51 to 304 s each on 16 vCPUs (AMD EPYC, Intel Xeon).", "optB88-vdW single point on a slab in our DFT code, with a search for lower electronic states, 2 runs (54 to 59 atoms): 41 to 107 s each on 16 vCPUs (Intel Xeon).", "RPBE single point on a slab in our DFT code, with a search for lower electronic states, 2 runs (54 to 59 atoms): 41 to 124 s each on 16 vCPUs (Intel Xeon).", "searches for saddles and their ends with a learned potential, and not DFT (59 atoms): 16 s on one shared H100.", "rev-vdW-DF2 force constants of an adsorbate by finite differences in our DFT code (59 atoms): 1,298 s on 16 vCPUs (Intel Xeon)."]}